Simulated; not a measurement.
{"formula": "C12H28N4O2P2", "space_group": "P-1", "property": "electric field gradients and quadrupole couplings", "method": {"name": "r²SCAN+rVV10", "program": "dft", "known_error": "In our tests on 74 crystals, 83 quadrupole couplings of various elements lay typically 10% from the measured ones, and within 25% four times in five, though small ones can be far off."}, "notes": ["The gradients are for atoms at rest. Vzz is the tensor's principal value of largest size. A coupling is the size of eQVzz/h, for the isotope's tabulated quadrupole moment Q (Stone, IAEA, INDC(NDS)-0833, 2021). A site's number counts its element's sites in the structure's order.", "Our tests had no ²H, and no ¹⁴N in a molecule. Where water or a CH₃, NH₃ or NH₄ group turns, a measured coupling is an average, and can be far smaller.", "The remaining notes are on the crystal's structure and ground state.", "In a crystal of molecules, the gap in r²SCAN+rVV10 was typically 35 to 45% narrower than by G₀W₀ in our tests."], "caution": "Some of these results are doubtful; see the notes after them.", "values": {"sites": {"C1": {"Vzz_1e21_V_per_m2": 2.5, "asymmetry": 0.81}, "C2": {"Vzz_1e21_V_per_m2": 2.92, "asymmetry": 0.23}, "C3": {"Vzz_1e21_V_per_m2": 3.56, "asymmetry": 0.16}, "C4": {"Vzz_1e21_V_per_m2": 3.02, "asymmetry": 0.16}, "C5": {"Vzz_1e21_V_per_m2": 3.14, "asymmetry": 0.18}, "C6": {"Vzz_1e21_V_per_m2": 2.77, "asymmetry": 0.32}, "H1": {"Vzz_1e21_V_per_m2": 2.77, "asymmetry": 0.06, "isotope": "2H", "quadrupole_coupling_size_MHz": 0.191, "highest_NQR_line_MHz": 0.146}, "H2": {"Vzz_1e21_V_per_m2": 2.65, "asymmetry": 0.07, "isotope": "2H", "quadrupole_coupling_size_MHz": 0.183, "highest_NQR_line_MHz": 0.141}, "H3": {"Vzz_1e21_V_per_m2": 2.83, "asymmetry": 0.05, "isotope": "2H", "quadrupole_coupling_size_MHz": 0.196, "highest_NQR_line_MHz": 0.149}, "H4": {"Vzz_1e21_V_per_m2": 2.59, "asymmetry": 0.08, "isotope": "2H", "quadrupole_coupling_size_MHz": 0.179, "highest_NQR_line_MHz": 0.138}, "H5": {"Vzz_1e21_V_per_m2": 2.78, "asymmetry": 0.09, "isotope": "2H", "quadrupole_coupling_size_MHz": 0.192, "highest_NQR_line_MHz": 0.148}, "H6": {"Vzz_1e21_V_per_m2": 2.93, "asymmetry": 0.04, "isotope": "2H", "quadrupole_coupling_size_MHz": 0.203, "highest_NQR_line_MHz": 0.154}, "H7": {"Vzz_1e21_V_per_m2": 2.58, "asymmetry": 0.07, "isotope": "2H", "quadrupole_coupling_size_MHz": 0.178, "highest_NQR_line_MHz": 0.137}, "H8": {"Vzz_1e21_V_per_m2": 2.79, "asymmetry": 0.08, "isotope": "2H", "quadrupole_coupling_size_MHz": 0.193, "highest_NQR_line_MHz": 0.148}, "H9": {"Vzz_1e21_V_per_m2": 2.72, "asymmetry": 0.07, "isotope": "2H", "quadrupole_coupling_size_MHz": 0.188, "highest_NQR_line_MHz": 0.145}, "H10": {"Vzz_1e21_V_per_m2": 2.65, "asymmetry": 0.07, "isotope": "2H", "quadrupole_coupling_size_MHz": 0.183, "highest_NQR_line_MHz": 0.14}, "H11": {"Vzz_1e21_V_per_m2": 2.66, "asymmetry": 0.08, "isotope": "2H", "quadrupole_coupling_size_MHz": 0.184, "highest_NQR_line_MHz": 0.141}, "H12": {"Vzz_1e21_V_per_m2": 2.55, "asymmetry": 0.07, "isotope": "2H", "quadrupole_coupling_size_MHz": 0.176, "highest_NQR_line_MHz": 0.135}, "H13": {"Vzz_1e21_V_per_m2": 2.7, "asymmetry": 0.07, "isotope": "2H", "quadrupole_coupling_size_MHz": 0.187, "highest_NQR_line_MHz": 0.143}, "H14": {"Vzz_1e21_V_per_m2": 2.7, "asymmetry": 0.07, "isotope": "2H", "quadrupole_coupling_size_MHz": 0.187, "highest_NQR_line_MHz": 0.143}, "P": {"Vzz_1e21_V_per_m2": -3.6, "asymmetry": 0.51}, "O": {"Vzz_1e21_V_per_m2": 7.51, "asymmetry": 0.23, "isotope": "17O", "quadrupole_coupling_size_MHz": 4.65, "highest_NQR_line_MHz": 1.38}, "N1": {"Vzz_1e21_V_per_m2": -10.9, "asymmetry": 0.17, "Vzz_axis": "at 85° to its shortest bond (to C)", "isotope": "14N", "quadrupole_coupling_size_MHz": 5.41, "highest_NQR_line_MHz": 4.28}, "N2": {"Vzz_1e21_V_per_m2": -11.1, "asymmetry": 0.16, "Vzz_axis": "at 83° to its shortest bond (to C)", "isotope": "14N", "quadrupole_coupling_size_MHz": 5.47, "highest_NQR_line_MHz": 4.31}}}, "structure": {"cell": {"a": 6.137, "b": 8.088, "c": 8.578, "alpha": 74.47, "beta": 84.43, "gamma": 82.7}, "sites": [["C", "2i", 0.0559, 0.412, 0.0285], ["C", "2i", 0.0924, 0.9687, 0.2877], ["C", "2i", 0.131, 0.3125, 0.9281], ["C", "2i", 0.2689, 0.3846, 0.4778], ["C", "2i", 0.3853, 0.5429, 0.2042], ["C", "2i", 0.4461, 0.0876, 0.2502], ["H", "2i", 0.083, 0.998, 0.6884], ["H", "2i", 0.118, 0.9244, 0.176], ["H", "2i", 0.1136, 0.3571, 0.7986], ["H", "2i", 0.1507, 0.8632, 0.3893], ["H", "2i", 0.1447, 0.3033, 0.5458], ["H", "2i", 0.2115, 0.1836, 0.9741], ["H", "2i", 0.2581, 0.4994, 0.5235], ["H", "2i", 0.3499, 0.5733, 0.0771], ["H", "2i", 0.375, 0.6643, 0.2396], ["H", "2i", 0.4328, 0.3134, 0.4972], ["H", "2i", 0.4963, 0.0529, 0.1352], ["H", "2i", 0.4468, 0.5204, 0.7812], ["H", "2i", 0.5084, -0.0198, 0.3488], ["H", "2i", 0.5262, 0.2001, 0.2509], ["P", "2i", 0.0739, 0.3139, 0.2445], ["O", "2i", 0.1499, 0.6994, 0.6725], ["N", "2i", 0.2088, 0.1182, 0.2745], ["N", "2i", 0.2268, 0.4344, 0.306]], "relaxed_in": "r²SCAN+rVV10", "starting_structure": "a measured one from the Crystallography Open Database"}, "ground_state": {"method": "r²SCAN+rVV10", "program": "dft", "energy_above_hull_meV_per_atom": 160, "magnetic_order": "none"}, "notes_on_the_results": {"notes": ["By Löwdin's projections, N1's p orbital along the axis of Vzz holds 1.74 electrons, and the two across it 1.21 each on average; N2's p orbital along the axis of Vzz holds 1.74 electrons, and the two across it 1.22 each on average. These counts move charge from anions to cations, so they compare only between sites with like neighbours, and to about 0.03 electron. In our tests such counts followed large changes of a gradient, but not always those of about 10%.", "Where the asymmetry is near 1, Vzz's sign and axis say little.", "The remaining notes are on the crystal's structure and ground state.", "Its volume ends 8% smaller than in the measured structure from which it began. The calculation leaves out thermal and zero-point expansion."]}, "run_times": {"this_property": ["r²SCAN+rVV10 single point with electric field gradients (48 atoms, 96 k-points): 9 s on 16 vCPUs (AMD EPYC).", "r²SCAN+rVV10 single point (48 atoms, 96 k-points): 28 s on 16 vCPUs (AMD EPYC).", "Together these used 9.9 vCPU-minutes."]}}